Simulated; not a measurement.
{"formula": "BaYCuTe3", "space_group": "Cmcm", "property": "surface energy and band edges", "of": {"face": "(1 3 0)", "termination": "Cu, with Ba at 0.50 Å beneath it as cut"}, "method": {"name": "r²SCAN+rVV10 on a slab, with HSE06 for the band edges that are marked so", "program": "dft", "known_error": "In our tests on ten faces, ionisation energies were on average 0.4 eV off in HSE06 and 0.8 in r²SCAN, and up to 1.1 and 1.7 too low (MgO), and seven faces' affinities 0.3 and 0.4 eV off on average, and up to 0.9 and 1.2; the surface energy is untested."}, "notes": ["The cut breaks 5.3 Ba–Te (3.46 to 3.50 Å), 3.6 Y–Te (3.08 Å) and 1.8 Cu–Te (2.68 Å) bonds per nm², for the two new faces together.", "The slab is bare and stoichiometric. A learned potential (PET-OMat) chose its cut and starting positions, from which r²SCAN+rVV10 relaxed it, with its middle held. A reconstruction may have been missed.", "The remaining notes are on the crystal's structure and ground state.", "r²SCAN+rVV10 puts Cu's and Ag's filled d levels too high, so such a compound's gap is typically 0.6 to 1.1 eV too narrow, and can close.", "With spin–orbit coupling a gap in r²SCAN+rVV10 is usually too narrow, so it needn't be nearer the real one than the gap without."], "values": {"surface_energy_J_per_m2": 0.49, "ionisation_energy_eV": 4.03, "electron_affinity_eV": 3.28, "ionisation_energy_hse06_eV": 4.32, "electron_affinity_hse06_eV": 3.15, "gap_at_face_eV": 0.75, "tensile_surface_stress_averaged_over_directions_N_per_m": 0.6, "outer_atoms_move_out_from_slab_middle_A": {"Cu": -0.64}}, "structure": {"cell": {"a": 4.41, "b": 14.79, "c": 11.355}, "sites": [["Ba", "4c", 0, 0.2507, 0.25], ["Y", "4a", 0, 0, 0], ["Cu", "4c", 0, 0.5334, 0.25], ["Te", "4c", 0, 0.9306, 0.25], ["Te", "8f", 0, 0.3625, 0.5613]], "relaxed_in": "r²SCAN+rVV10", "starting_structure": "a measured one from the Crystallography Open Database", "slab": {"atoms": 72, "thickness_A": 19.7, "surface_cell": {"a": 9.92, "b": 11.36, "gamma": 90.0}}}, "ground_state": {"method": "r²SCAN+rVV10", "program": "dft", "energy_above_hull_meV_per_atom": 0, "magnetic_order": "none"}, "notes_on_the_results": {"notes": ["The values leave out spin–orbit coupling, which takes the crystal's gap from 0.75 to 0.56 eV, and can move both band edges."]}, "run_times": {"this_property": ["The learned potential PET-OMat, first guess at the structure, which DFT may not use (12 atoms): 13 s on 4 vCPUs (AMD EPYC).", "The learned potential PET-OMat, screening and relaxations of candidate slabs, 3 runs (at most 128 atoms): from 45 s (1 face) to 7.5 min (13 faces) on 16 vCPUs (AMD EPYC), summing to 9.6 min.", "r²SCAN+rVV10 relaxation in a fixed cell, 6 runs (cell with vacuum): from 62 s (36 atoms, 10 k-points, 5 steps) to 2.2 min (48 atoms, 10 k-points, 5 steps) on 16 vCPUs (AMD EPYC), summing to 9.2 min.", "r²SCAN+rVV10 single point, 9 runs: from 19 s (36 atoms, 4 k-points, cell with vacuum) to 77 s (48 atoms, 14 k-points, cell with vacuum) on 16 vCPUs (AMD EPYC), summing to 7.1 min.", "r²SCAN+rVV10 single point, 3 runs: from 27 s (12 atoms, 99 k-points) to 79 s (24 atoms, 8 k-points, cell with vacuum) on 4 vCPUs (AMD EPYC), summing to 2.5 min.", "r²SCAN+rVV10 single point with band energies, 3 runs (cell with vacuum): from 2.4 min (72 atoms, 9 k-points, bands at 12 k-points) to 3.3 min (48 atoms, 14 k-points, bands at 21 k-points) on 16 vCPUs (AMD EPYC), summing to 8.3 min.", "r²SCAN+rVV10 single point with band energies, 2 runs (12 atoms, bands at 1 k-point): 15 s (48 k-points) and 16 s (81 k-points) on 4 vCPUs (AMD EPYC).", "HSE06 single point with band energies (12 atoms, 48 k-points, bands at 1 k-point): 39 s on 16 vCPUs (AMD EPYC).", "HSE06 single point, 2 runs: 2.5 min (12 atoms, 48 k-points) and 19 min (24 atoms, 8 k-points, cell with vacuum) on 16 vCPUs (AMD EPYC).", "HSE06 single point, 2 runs (4 k-points, cell with vacuum): 23 min (36 atoms) and 3.0 h (48 atoms) on 32 vCPUs (AMD EPYC).", "Together these used 124 vCPU-hours.", "These runs were for 3 cuts of its faces together."]}}